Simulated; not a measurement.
{"material": "amorphous SiO₂/largely crystalline HfO₂ with an oxide layer of Al, at 3.6×10¹⁴ cations/cm²", "family": "thinner and thicker dipole layers between amorphous silica and largely crystalline hafnia", "design": {"dopant": "Al", "codopant": null, "share": 50, "cations": 4}, "added_cations_1e14_per_cm2": {"Al": 3.63}, "method": "Learned potentials made this structure. NEP89 quenched the two films, and PET-MAD relaxed them, and then, with every mass set to 25 u, melted the middle of the stack at 5000 K, held it at 3200 K for 4.5 ps, cooled it to 1400 K in 9 ps and then to 100 K, and relaxed it. r²SCAN at 500 eV (PAW, Γ point, dipole correction) then relaxed it for up to 12 steps, towards 0.12 eV/Å. Atoms tagged 0 stayed where the potentials put them, and those tagged 2 moved as one body. The undoped stacks' and crystalline oxides' values were calculated beforehand in the DFT code, with the same PAW files. A threshold shift is the vacuum step of a blank, which is the same stack with a layer of HfO₂, less this stack's. The blank's layer has as many cations as this one. What HSE06 adds to the blank is taken from a blank with eight. No cell was tested for whether bonds still join the silica to the hafnia.", "check_against_measurements": "At this dose the method failed its check. With La, Al and Y, mean shifts from the blank were 0.165 V off, where predicting no shift gives 0.166, though the three came out in the measured order. From the stack with no layer, which wasn't the check's zero, they were 0.05 V off. The measured values were interpolated or scaled from other doses, and the other elements and quantities are unchecked at this one. Measured with Al alone, in other stacks: +40 mV for each 10¹⁴/cm² (Suarez-Segovia et al., IEEE Electron Device Letters), and +0.12 V for 0.56 nm of its oxide (Zheng et al., IEEE Transactions on Electron Devices, 2022).", "limits": "There is no silicon channel, gate metal or fixed charge, and the layer was put at the interface by hand. The potentials have no explicit long-range electrostatics. PET-MAD's energies favour large dipoles more than r²SCAN's do, so it probably exaggerates differences between layers. The slab's free faces can set its gap. The melt's height is fixed by an assumed volume for each oxide, which the added thickness mostly repeats.", "note": "This is one small glass. Its step scatters from glass to glass by 0.6 to 1.2 V, depending on the layer, so only the mean of many is a prediction. A state's shares are as the DFT code divides it among the atoms, and another division would give other shares.", "zero_of_the_shifts": "The blank only adds HfO₂ to HfO₂, which should shift nothing, yet its vacuum step lies 0.21 ± 0.05 V from that of the stack with no layer, for an unknown cause. So the zero of these shifts is unsure by about that much, and those from the blank were mostly more negative than the measured ones.", "threshold_shift_of_all_cells_V": {"mean": 0.254, "standard_error": 0.081, "cells": 128, "mean_from_the_stack_with_no_layer": 0.468}, "r2SCAN": {"vacuum_step_hafnia_less_silica_eV": -1.34, "slab_gap_eV": 4.165, "highest_filled_state_shares": {"Si": 0.0, "O": 0.96, "Hf": 0.04, "Al": 0.0}, "lowest_empty_state_shares": {"Si": 0.0, "O": 0.42, "Hf": 0.58, "Al": 0.0}, "threshold_shift_V": 0.188, "largest_force_left_eV_per_angstrom": 0.119, "dopants": {"Al": {"effective_coordination_number": 3.91, "oxygen_bond_angstrom": 1.769, "share_of_its_oxygens_on_Si": 0.5, "share_of_its_oxygens_on_Hf": 0.71}}, "Si_O_Si_bridges": 41, "oxygens_on_one_Si": 14, "O_O_bonds": 0}, "structure_from_the_learned_potentials": {"cell_angstrom": [10.5, 10.5, 28.0], "elements": "Si O O O O Si O Si O O O O O O O O Si O O O O Si Si O Si Si Si Si O O O O O O O O O Si O O O Si Si O O O Si O Si Si Si Si O O Si O O O O O O O Si Si O O Si Si O Si O O Hf O O O Hf O O Hf O Hf Hf Hf O O O Hf Hf Hf O O O O O O O O O O O Hf O Hf Hf O O O Hf Hf O Hf O Hf O O O O O Hf Hf O O O O O Hf O O O O Hf Hf O Hf O O O O O O O Hf Hf O O O O Al O O Al Al Al", "tags": "1111100110011010000000000111011101111111110010011001101101101011000000012121111111212112121212121221222211211111112122222122211122122111222212221111111111", "positions_angstrom": [[1.597, 9.691, 11.787], [6.436, 4.219, 11.936], [0.085, 9.702, 12.399], [1.95, 8.059, 11.707], [4.123, 0.534, 10.372], [8.188, 0.898, 7.056], [1.486, 5.811, 5.408], [4.393, 2.11, 10.778], [0.771, 6.74, 13.79], [5.612, 6.841, 7.404], [10.018, 4.666, 8.667], [5.661, 2.784, 9.988], [0.356, 5.43, 17.431], [2.063, 1.444, 8.028], [8.643, 9.2, 10.749], [3.98, 1.221, 6.079], [5.26, 0.381, 6.65], [0.76, 6.857, 7.723], [5.217, 0.581, 8.25], [10.128, 4.132, 6.16], [8.543, 2.496, 7.383], [6.962, 6.324, 8.203], [1.515, 7.2, 6.317], [6.756, 0.891, 6.244], [4.861, 9.972, 9.358], [2.073, 6.842, 12.751], [9.768, 2.708, 10.709], [9.397, 9.898, 17.498], [9.312, 0.175, 6.082], [3.162, 3.223, 10.708], [9.694, 4.837, 12.86], [2.266, 5.32, 12.211], [3.102, 7.544, 6.53], [9.038, 7.47, 12.662], [4.681, 1.891, 12.378], [2.668, 10.394, 12.772], [6.214, 9.391, 10.015], [10.1, 3.324, 13.481], [1.543, 10.341, 10.27], [10.272, 1.596, 9.599], [6.608, 5.333, 9.504], [3.743, 6.002, 14.926], [1.259, 4.335, 6.121], [4.125, 8.691, 8.665], [1.837, 5.593, 9.857], [7.865, 5.227, 7.337], [2.407, 1.551, 6.397], [8.164, 9.82, 13.457], [9.703, 6.295, 13.523], [0.943, 5.465, 8.544], [9.067, 4.085, 7.416], [7.719, 9.176, 9.419], [3.899, 4.468, 14.286], [0.387, 9.993, 7.947], [9.08, 9.098, 12.33], [9.366, 8.344, 17.014], [1.448, 0.438, 5.701], [8.31, 3.314, 10.226], [5.108, 6.665, 15.38], [7.754, 7.709, 8.636], [9.568, 2.301, 12.295], [8.077, 10.421, 8.402], [6.783, 3.943, 10.39], [2.012, 4.368, 10.923], [0.643, 8.482, 5.764], [5.111, 9.277, 6.325], [0.287, 9.986, 6.324], [4.492, 8.036, 7.208], [2.027, 2.975, 5.664], [0.948, 0.635, 8.948], [1.867, 4.512, 7.624], [0.587, 3.644, 10.866], [8.474, 9.733, 21.054], [0.352, 0.015, 17.753], [4.594, 9.726, 22.54], [9.324, 3.291, 14.895], [1.41, 1.476, 18.764], [8.366, 0.412, 16.707], [1.53, 7.85, 17.71], [2.265, 4.7, 17.807], [9.238, 6.137, 15.102], [4.223, 7.973, 18.531], [0.64, 0.972, 22.151], [2.164, 9.504, 16.898], [7.359, 0.984, 20.771], [7.794, 4.469, 17.149], [6.838, 8.65, 16.127], [5.891, 0.979, 22.164], [7.406, 7.954, 18.017], [3.231, 6.217, 21.06], [6.042, 9.364, 18.618], [1.785, 9.719, 22.578], [8.388, 2.681, 18.968], [4.594, 6.221, 22.542], [4.602, 4.304, 17.264], [1.786, 6.216, 22.579], [5.77, 0.915, 16.687], [7.039, 6.233, 22.592], [1.789, 2.718, 22.578], [8.412, 6.185, 18.947], [4.644, 4.477, 20.576], [0.642, 7.97, 22.155], [4.64, 0.974, 20.579], [0.641, 4.469, 22.154], [4.209, 2.242, 17.09], [5.211, 9.843, 14.295], [4.597, 2.729, 22.533], [2.448, 3.356, 16.365], [5.741, 3.449, 13.607], [0.55, 7.139, 16.148], [3.054, 2.778, 18.904], [6.867, 0.833, 18.362], [2.487, 5.977, 16.006], [9.422, 4.404, 18.48], [9.887, 0.984, 20.567], [5.771, 2.522, 18.589], [9.891, 7.978, 20.571], [4.644, 7.969, 20.582], [9.844, 9.733, 22.525], [5.89, 4.479, 22.166], [8.477, 6.233, 21.06], [6.777, 4.637, 14.641], [7.362, 7.981, 20.774], [7.04, 2.73, 22.586], [7.036, 9.73, 22.584], [3.117, 9.608, 18.98], [6.137, 4.553, 18.43], [5.888, 6.653, 18.274], [2.113, 0.969, 20.763], [9.845, 6.227, 22.533], [8.48, 9.782, 18.873], [8.475, 2.734, 21.056], [3.23, 9.72, 21.061], [4.0, 8.726, 16.615], [7.1, 0.108, 14.956], [6.709, 1.828, 14.202], [9.888, 4.481, 20.57], [2.117, 7.968, 20.77], [7.361, 4.486, 20.776], [2.113, 4.469, 20.765], [0.612, 3.195, 18.448], [9.847, 2.729, 22.527], [5.892, 7.976, 22.169], [3.229, 2.721, 21.056], [1.193, 3.139, 13.718], [3.266, 6.18, 18.91], [1.133, 8.884, 15.378], [2.617, 0.973, 17.227], [5.24, 8.396, 15.412], [3.828, 1.865, 14.802], [3.31, 7.063, 13.746], [8.268, 4.586, 15.431], [2.625, 3.191, 14.651], [4.085, 0.584, 13.531]]}, "structure_after_r2SCAN": {"cell_angstrom": [10.5, 10.5, 28.0], "elements": "Si O O O O Si O Si O O O O O O O O Si O O O O Si Si O Si Si Si Si O O O O O O O O O Si O O O Si Si O O O Si O Si Si Si Si O O Si O O O O O O O Si Si O O Si Si O Si O O Hf O O O Hf O O Hf O Hf Hf Hf O O O Hf Hf Hf O O O O O O O O O O O Hf O Hf Hf O O O Hf Hf O Hf O Hf O O O O O Hf Hf O O O O O Hf O O O O Hf Hf O Hf O O O O O O O Hf Hf O O O O Al O O Al Al Al", "tags": "1111100110011010000000000111011101111111110010011001101101101011000000012121111111212112121212121221222211211111112122222122211122122111222212221111111111", "positions_angstrom": [[1.656, 9.721, 11.749], [6.47, 4.267, 11.873], [0.146, 9.732, 12.351], [2.005, 8.096, 11.616], [4.143, 0.552, 10.36], [8.188, 0.898, 7.056], [1.486, 5.811, 5.408], [4.432, 2.14, 10.714], [0.852, 6.795, 13.704], [5.612, 6.841, 7.404], [10.018, 4.666, 8.667], [5.706, 2.795, 9.925], [0.526, 5.564, 17.292], [2.063, 1.444, 8.028], [8.684, 9.226, 10.699], [3.98, 1.221, 6.079], [5.26, 0.381, 6.65], [0.76, 6.857, 7.723], [5.217, 0.581, 8.25], [10.128, 4.132, 6.16], [8.543, 2.496, 7.383], [6.962, 6.324, 8.203], [1.515, 7.2, 6.317], [6.756, 0.891, 6.244], [4.861, 9.972, 9.358], [2.146, 6.876, 12.653], [9.796, 2.721, 10.689], [9.562, 10.057, 17.315], [9.312, 0.175, 6.082], [3.205, 3.249, 10.632], [9.774, 4.886, 12.796], [2.322, 5.337, 12.157], [3.102, 7.544, 6.53], [9.111, 7.507, 12.585], [4.734, 1.956, 12.307], [2.726, 10.439, 12.724], [6.22, 9.388, 10.005], [10.169, 3.381, 13.44], [1.591, 10.367, 10.24], [10.271, 1.589, 9.592], [6.616, 5.343, 9.486], [3.86, 6.092, 14.795], [1.259, 4.335, 6.121], [4.125, 8.691, 8.665], [1.849, 5.616, 9.837], [7.865, 5.227, 7.337], [2.407, 1.551, 6.397], [8.24, 9.875, 13.363], [9.78, 6.348, 13.455], [0.943, 5.465, 8.544], [9.067, 4.085, 7.416], [7.723, 9.177, 9.404], [3.986, 4.548, 14.182], [0.387, 9.993, 7.947], [9.147, 9.13, 12.261], [9.526, 8.502, 16.834], [1.448, 0.438, 5.701], [8.342, 3.329, 10.202], [5.233, 6.76, 15.218], [7.754, 7.709, 8.636], [9.615, 2.34, 12.281], [8.077, 10.421, 8.402], [6.817, 3.952, 10.346], [2.05, 4.376, 10.88], [0.643, 8.482, 5.764], [5.111, 9.277, 6.325], [0.287, 9.986, 6.324], [4.492, 8.036, 7.208], [2.027, 2.975, 5.664], [0.948, 0.635, 8.948], [1.867, 4.512, 7.624], [0.637, 3.635, 10.819], [8.693, 9.892, 20.873], [0.514, 0.176, 17.56], [4.813, 9.885, 22.359], [9.403, 3.378, 14.86], [1.566, 1.61, 18.615], [8.521, 0.553, 16.528], [1.668, 8.005, 17.566], [2.432, 4.829, 17.677], [9.312, 6.212, 15.025], [4.431, 8.136, 18.359], [0.859, 1.13, 21.97], [2.322, 9.634, 16.733], [7.578, 1.143, 20.59], [7.883, 4.623, 17.064], [6.964, 8.749, 15.979], [6.11, 1.138, 21.983], [7.602, 8.096, 17.858], [3.45, 6.376, 20.879], [6.245, 9.513, 18.456], [2.004, 9.878, 22.397], [8.583, 2.796, 18.797], [4.813, 6.379, 22.361], [4.717, 4.448, 17.112], [2.005, 6.375, 22.398], [5.929, 1.035, 16.551], [7.258, 6.391, 22.411], [2.008, 2.876, 22.397], [8.654, 6.374, 18.777], [4.863, 4.635, 20.396], [0.861, 8.128, 21.974], [4.859, 1.133, 20.398], [0.86, 4.628, 21.973], [4.36, 2.366, 16.944], [5.315, 9.939, 14.157], [4.816, 2.887, 22.352], [2.572, 3.465, 16.252], [5.809, 3.505, 13.538], [0.688, 7.267, 16.024], [3.225, 2.916, 18.751], [7.057, 0.997, 18.209], [2.624, 6.096, 15.884], [9.581, 4.551, 18.309], [10.106, 1.142, 20.386], [5.937, 2.67, 18.425], [10.11, 8.136, 20.39], [4.863, 8.127, 20.401], [10.063, 9.891, 22.344], [6.11, 4.638, 21.985], [8.696, 6.391, 20.879], [6.844, 4.703, 14.559], [7.581, 8.139, 20.593], [7.259, 2.889, 22.405], [7.256, 9.889, 22.402], [3.307, 9.747, 18.813], [6.205, 4.703, 18.32], [6.083, 6.802, 18.123], [2.332, 1.128, 20.582], [10.064, 6.386, 22.352], [8.678, 9.948, 18.704], [8.694, 2.892, 20.874], [3.449, 9.879, 20.88], [4.155, 8.847, 16.446], [7.2, 0.21, 14.844], [6.836, 1.915, 14.064], [10.108, 4.64, 20.39], [2.336, 8.126, 20.589], [7.58, 4.644, 20.595], [2.332, 4.627, 20.584], [0.782, 3.333, 18.321], [10.066, 2.888, 22.346], [6.112, 8.135, 21.988], [3.448, 2.879, 20.875], [1.263, 3.186, 13.651], [3.462, 6.338, 18.741], [1.323, 8.976, 15.216], [2.793, 1.099, 17.095], [5.381, 8.484, 15.245], [3.944, 1.957, 14.695], [3.409, 7.122, 13.601], [8.332, 4.679, 15.345], [2.717, 3.274, 14.548], [4.158, 0.648, 13.436]]}, "run_times": ["melt and quench of 2 cells with the learned potential PET-MAD, 64 runs (154 atoms): 1,910 to 7,190 s each on 4 vCPUs (AMD EPYC, Intel Xeon).", "r²SCAN relaxation, 128 runs (154 atoms): 103 to 840 s each on 16 vCPUs (AMD EPYC, Intel Xeon).", "HSE06 single point, 4 runs (154 atoms): 361 to 595 s each on 16 vCPUs (AMD EPYC)."]}